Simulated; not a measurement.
{"formula": "Ba9Nb2(N3)N9", "space_group": "P-1", "property": "orbital make-up of the electronic states", "method": {"name": "r²SCAN, with Löwdin's projections of the states", "program": "our DFT code", "known_error": "In our tests on 61 crystals, our DFT code and VASP agreed within 0.05 eV on a centre and 1 point on a share nine times in ten, but another choice of orbitals often changes a share by 10 to 60% of itself, and typically moves a centre by 0.1 eV, or by 0.3 for an early metal's d and 0.7 for a metal's p."}, "notes": ["Our DFT code projects the states on free atoms' orbitals, made orthogonal by Löwdin's method, and our own script averages over energy, so counts and shares are approximate.", "A shell's centre is the mean energy of the middle 80% of its filled states, over all its element's atoms, and its marks are the means around their 10% and 90% points. Its count includes its share of the bonds, so a formally empty shell has one too.", "What a shell has below the lowest energy that is counted, as in the 2s bands of N, O and F, is left out, so its count can be short.", "Energies are from the valence-band top, and states are counted down to −12 eV, or −17 for Ba 5p. A shell may have gaps between its marks, so its centre is a mean and needn't be a level. Weight in a distant band can pull a mark far out, and the centre too.", "The shares of the highest filled and the lowest empty state are means over any states that are degenerate with them. Those within 0.3 eV can differ, since a flatter band nearby can outweigh that state.", "The rest of the states lies in shells that aren't named, such as most elements' outer s, or in no orbital, as between the atoms. Most metals' empty p shells aren't projected on, so their neighbours' counts and shares take in part of that weight.", "The empty d shell of Ba is projected on for the shares, and not for the counts.", "The d shell of Ba is wide enough to take in part of the neighbours' states, so its weight in the filled states can be too high.", "These states are calculated without spin–orbit coupling, which would split Ba 5p.", "The remaining notes are on the crystal's structure and ground state.", "r²SCAN makes azides too stable beside N₂. So an azide can seem stable though the real one would release energy by giving off N₂.", "The gap in r²SCAN is typically 20 to 30% too narrow, by our tests."], "structure": {"cell": {"a": 8.071, "b": 9.693, "c": 12.734, "alpha": 76.91, "beta": 85.91, "gamma": 88.45}, "sites": [["Ba", "2i", 0.0125, 0.1655, 0.0862], ["Ba", "2i", 0.0309, 0.8777, 0.3741], ["Ba", "2i", 0.0433, 0.576, 0.2359], ["Ba", "2i", 0.2326, 0.7994, 0.6501], ["Ba", "2i", 0.2461, 0.4805, 0.4981], ["Ba", "2i", 0.328, 0.9106, 0.1208], ["Ba", "2i", 0.4771, 0.2452, 0.1249], ["Ba", "2i", 0.4871, 0.4366, 0.766], ["Ba", "2i", 0.4915, 0.1192, 0.61], ["Nb", "2i", 0.2282, 0.1384, 0.8399], ["Nb", "2i", 0.238, 0.1965, 0.3783], ["N", "2i", 0.0058, 0.8636, 0.1159], ["N", "2i", 0.0494, 0.3225, 0.4085], ["N", "2i", 0.1771, 0.5732, 0.8873], ["N", "2i", 0.2291, 0.1206, 0.2467], ["N", "2i", 0.2307, 0.5517, 0.9732], ["N", "2i", 0.2368, 0.03, 0.4972], ["N", "2i", 0.2516, 0.2934, 0.7106], ["N", "2i", 0.2863, 0.6907, 0.3231], ["N", "2i", 0.2894, 0.5341, 0.0575], ["N", "2i", 0.2921, 0.9547, 0.8039], ["N", "2i", 0.357, 0.1775, 0.9552], ["N", "2i", 0.445, 0.2991, 0.3785]], "relaxed_in": "r²SCAN", "starting_structure": "a calculated one from the Alexandria database"}, "values": {"filled_shells": {"Ba 5p": {"electrons_per_atom": 5.9, "centre_eV": -12.48, "lower_mark_eV": -13.9, "upper_mark_eV": -11.1}, "Nb 4d": {"electrons_per_atom": 3.4, "centre_eV": -2.39, "lower_mark_eV": -7.0, "upper_mark_eV": -2.0}, "N 2p": {"electrons_per_atom": 4.2, "centre_eV": -1.86, "lower_mark_eV": -7.4, "upper_mark_eV": -0.3}}, "shares_within_0.3_eV_of_the_valence_band_top_percent": {"N 2p": 74, "Ba 5d": 17, "Nb 4d": 1, "the rest": 8}, "shares_within_0.3_eV_of_the_conduction_band_bottom_percent": {"N 2p": 58, "Ba 5d": 32, "Nb 4d": 2, "the rest": 9}, "shares_of_the_highest_filled_state_percent": {"N 2p": 77, "Ba 5d": 14, "Nb 4d": 1, "the rest": 8}, "shares_of_the_lowest_empty_state_percent": {"Ba 5d": 49, "N 2p": 44, "Nb 4d": 2, "the rest": 5}}, "ground_state": {"method": "r²SCAN", "program": "our DFT code", "energy_above_hull_meV_per_atom": 61, "magnetic_order": "none"}, "notes_on_the_results": {"notes": ["The highest energy at which Ba 5p holds most of the states is −10.91 eV, and the next band begins 0.60 eV above that."]}, "run_times": {"this_property": ["Our DFT code, r²SCAN single point with density of states, 2 runs (46 atoms, 3×3×3 k-mesh, 210-point k-mesh for the density of states): 9.9 to 10 min each on 16 vCPUs (Intel Xeon).", "Of these, the runs added for the analysis of the shells (methods run: r²SCAN) used 2.6 vCPU-hours.", "Of these, the runs added for the analysis of the band edges (methods run: r²SCAN) used 2.7 vCPU-hours.", "A calculation may also rest on runs that weren't added for it."]}}